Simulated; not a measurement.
{"formula": "CaTiWO6", "space_group": "P-31c", "property": "dielectric response", "method": {"name": "r²SCAN perturbation theory, at 0 K", "program": "dft"}, "notes": ["The indices and the reflectance, at normal incidence, hold well below the gap and above the vibrations, and the polarisability is by Clausius and Mossotti's relation. A single permittivity is a mean over directions, and the single index and the reflectance follow from the mean electronic permittivity. The principal indices are listed lowest first, and the birefringence is their spread.", "Tensors have x along a and y in the plane of a and b, and a Born tensor is that of the atom at its site's listed position, with a row for each direction of the field.", "The listed frequencies are harmonic, at Γ and transverse, with each degenerate set given once, and a negative one is imaginary. Stability away from Γ wasn't calculated.", "The values leave out spin–orbit coupling.", "The remaining notes are on the crystal's structure and ground state.", "In a wide-gap oxide of Ti, V, Nb, Ta, Mo or W, the gap in r²SCAN is typically 0 to 15% below the measured edge of absorption, by our tests."], "values": {"static_permittivity": null, "electronic_permittivity": 4.52, "ionic_permittivity": null, "refractive_index": 2.13, "principal_refractive_indices": [1.821, 2.263, 2.263], "birefringence": 0.441, "reflectance_below_the_gap": 0.13, "electronic_polarisability_Å3_per_formula_unit": 14.6, "static_permittivity_tensor": null, "electronic_permittivity_tensor": [[5.12, 0, 0], [0, 5.12, 0], [0, 0, 3.32]], "born_charges_e": [{"site": "Ca", "mean": 2.82, "tensor": [[2.59, -0.13, 0], [0.13, 2.59, 0], [0, 0, 3.3]]}, {"site": "Ti", "mean": 5.18, "tensor": [[6.62, 0, 0], [0, 6.62, 0], [0, 0, 2.29]]}, {"site": "W", "mean": 7.13, "tensor": [[8.62, 0, 0], [0, 8.62, 0], [0, 0, 4.14]]}, {"site": "O", "mean": -2.52, "tensor": [[-3.46, -1.22, 0.1], [-1.16, -2.48, -0.74], [0.09, -0.68, -1.62]]}], "infrared_active_frequencies_cm-1": [-115, 162, 186, 186, 192, 235, 282, 342, 411, 464, 465, 580, 598, 657], "permittivity_that_each_adds": null, "other_optical_frequencies_cm-1": [-112, 70, 106, 216, 240, 273, 279, 292, 314, 340, 429, 464, 466, 586, 667, 671, 674, 725, 803, 804], "highest_polar_longitudinal_frequency_cm-1": 765}, "structure": {"cell": {"a": 5.125, "c": 9.985}, "sites": [["Ca", "2b", 0, 0, 0], ["Ti", "2c", "1/3", "2/3", 0.25], ["W", "2d", "2/3", "1/3", 0.25], ["O", "12i", 0.0057, 0.3752, 0.6435]], "relaxed_in": "r²SCAN", "starting_structure": "a calculated one from the Alexandria database"}, "ground_state": {"method": "r²SCAN", "program": "dft", "energy_above_hull_meV_per_atom": 52, "magnetic_order": "none"}, "notes_on_the_results": {"notes": ["The static permittivity is too unsure to count as a result. A vibration at Γ is imaginary, at 115i cm⁻¹, so in r²SCAN the crystal would distort, unless zero-point motion or heat holds it. The ions' response holds only at a minimum. Moving the atoms along the vibration at 115i cm⁻¹ would lower the space group to P31c. From the electrons and the real vibrations alone, the static permittivity would be 42.1 in the plane of a and b and 8.92 along c, with a mean of 31.1. That leaves out a polar vibration that came out imaginary or at zero, so a real crystal's value may be far higher for a field along that vibration's dipole.", "The lowest optical vibration's kinetic energy is 60% Ti and 34% W, and the highest one's 100% O.", "The structure's symmetry forbids piezoelectricity."], "on_the_method": {"known_error": "In our tests against measurements, in r²SCAN, electronic permittivities under 5, in transition metals' compounds, were typically 10% off (4 crystals)."}}, "run_times": {"this_property": ["r²SCAN DFPT Γ-point phonons, permittivity and Born charges with their ground state (18 atoms, 48 k-points, further k-points of its own for the field's response): 42 s on 16 vCPUs (Intel Xeon)."]}}